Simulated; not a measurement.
{"series": "A surface atom hands back one end group and leaves with two (the atom's end groups: F₃; the atom's bonds to the solid: 1; the earlier steps: 2 × HF; the group that moves: F)", "what_changes": "the surface and its site", "about": "These values are gathered from the members' own records, and the series may have further members that aren't given here. A pair of members is compared in the methods that have both. The methods disagree on it if two put it in opposite orders, each by more than any stated margin, and it's otherwise too close to tell if one is within that margin. Signs are counted likewise. A percentage is null where the mean size is within the margin. Agreement between methods doesn't show that they're right.", "quantities": [{"quantity": "the barrier from the lowest earlier minimum on the surface to the saddle, in eV", "methods_and_checks": ["Plane-wave PAW DFT on slabs in VASP 6.6.1, with no zero-point terms. A learned potential proposed the structures, r²SCAN+rVV10 converged them, and any other method is a single point on those. Against seven measured activation energies of eliminations from silanes, halodisilanes and germanes in the gas, r²SCAN+rVV10 with zero-point terms was off by 0.18 eV on average (8%), and missed our mark on the changes between like reactions (0.28 eV off, or about 100% of their mean size). On those molecules ωB97M-V (7%) and CCSD(T) (5%) met our marks. Taking SiF₂, SiCl₂, GeCl₂ or GeBr₂ out of a whole dimer on a perfect (100) terrace needed about twice the energy that their measured desorption temperatures imply (2.1 eV or 93% more, for an assumed prefactor of 10¹⁴ per second), which missed our mark, so a real face probably loses them by another route. These checks, and any counts of repeated searches, are from calculations in our DFT code, another code. The quickest 26 of 28 steps that were searched afresh in both codes had the same sort of outcome, though in one a search found only a part of the path. Their r²SCAN+rVV10 barriers and other energies differed by a mean 0.018 eV (under 2%), and by at most 0.05 eV but for two reaction energies (0.13 and 0.28 eV), whose searches probably found different products. The other 2 weren't compared. RPBE has no dispersion term, so can put a state that dispersion binds, as it does a large adsorbed molecule, far too high. The methods' agreement is therefore also counted without it. A value “on a cluster” is a hybrid's on the slab, corrected to the named method on a cluster that is cut from it, and so isn't independent of that hybrid's."], "members": [{"member": "Ge(100)-(2×1), with one H on each dimer atom; site 1; (*Ge)GeF₃", "note": "Earlier steps left its group in a pit, and the value includes the relief of any strain there.", "r²SCAN+rVV10": 1.03, "HSE06-D3(BJ)": 1.13, "rev-vdW-DF2": 0.75, "RPBE": 0.7, "ωB97M-V on a cluster": 1.05}, {"member": "Ge(110), with one H on each top Ge atom; site 1; (*Ge)GeF₃", "note": "Earlier steps left its group in a pit, and the value includes the relief of any strain there.", "r²SCAN+rVV10": 0.75, "HSE06-D3(BJ)": 0.82, "rev-vdW-DF2": 0.45, "RPBE": 0.41, "ωB97M-V on a cluster": 0.71}, {"member": "Ge(111), with one H on each top Ge atom; site 1; (*Ge)GeF₃", "note": "Earlier steps left its group in a pit, and the value includes the relief of any strain there.", "r²SCAN+rVV10": 1.12, "HSE06-D3(BJ)": 1.2, "rev-vdW-DF2": 0.7, "RPBE": 0.72, "ωB97M-V on a cluster": 1.13}, {"member": "Si(110), with one H on each top Si atom; site 1; (*Si)SiF₃", "note": "Its own record lists a doubt. Earlier steps left its group in a pit, and the value includes the relief of any strain there.", "r²SCAN+rVV10": 1.85, "CCSD(T) on a cluster": 1.97, "HSE06-D3(BJ)": 1.88, "rev-vdW-DF2": 1.52, "RPBE": 1.51, "ωB97M-V on a cluster": 1.71}], "agreement": {"margin": 0.03, "all methods but RPBE and ωB97M-V on a cluster and CCSD(T) on a cluster": {"on_each_member's_sign": {"agree": 4, "disagree": 0}, "on_each_pair's_order": {"agree": 5, "disagree": 1}}, "all methods": {"on_each_member's_sign": {"agree": 4, "disagree": 0}, "on_each_pair's_order": {"agree": 5, "disagree": 1}}, "HSE06-D3(BJ) against r²SCAN+rVV10": {"on_each_member's_sign": {"agree": 4, "disagree": 0}, "on_each_pair's_order": {"agree": 6, "disagree": 0}, "mean_difference": 0.07, "mean_absolute_difference_as_percent_of_the_mean_size": 5.9, "mean_absolute_difference_in_changes_between_members_as_percent_of_their_mean_size": 6.5}, "rev-vdW-DF2 against r²SCAN+rVV10": {"on_each_member's_sign": {"agree": 4, "disagree": 0}, "on_each_pair's_order": {"agree": 5, "disagree": 1}, "mean_difference": -0.333, "mean_absolute_difference_as_percent_of_the_mean_size": 28.0, "mean_absolute_difference_in_changes_between_members_as_percent_of_their_mean_size": 13.3}, "RPBE against r²SCAN+rVV10": {"on_each_member's_sign": {"agree": 4, "disagree": 0}, "on_each_pair's_order": {"agree": 5, "disagree": 0, "too_close_to_tell": 1}, "mean_difference": -0.353, "mean_absolute_difference_as_percent_of_the_mean_size": 29.7, "mean_absolute_difference_in_changes_between_members_as_percent_of_their_mean_size": 6.2}, "ωB97M-V on a cluster against r²SCAN+rVV10": {"on_each_member's_sign": {"agree": 4, "disagree": 0}, "on_each_pair's_order": {"agree": 6, "disagree": 0}, "mean_difference": -0.0375, "mean_absolute_difference_as_percent_of_the_mean_size": 4.4, "mean_absolute_difference_in_changes_between_members_as_percent_of_their_mean_size": 15.6}}}, {"quantity": "the largest rise on the whole way from the reactants to the products, any desorption included, in eV", "methods_and_checks": ["Plane-wave PAW DFT on slabs in VASP 6.6.1, with no zero-point terms. A learned potential proposed the structures, r²SCAN+rVV10 converged them, and any other method is a single point on those. Against seven measured activation energies of eliminations from silanes, halodisilanes and germanes in the gas, r²SCAN+rVV10 with zero-point terms was off by 0.18 eV on average (8%), and missed our mark on the changes between like reactions (0.28 eV off, or about 100% of their mean size). On those molecules ωB97M-V (7%) and CCSD(T) (5%) met our marks. Taking SiF₂, SiCl₂, GeCl₂ or GeBr₂ out of a whole dimer on a perfect (100) terrace needed about twice the energy that their measured desorption temperatures imply (2.1 eV or 93% more, for an assumed prefactor of 10¹⁴ per second), which missed our mark, so a real face probably loses them by another route. These checks, and any counts of repeated searches, are from calculations in our DFT code, another code. The quickest 26 of 28 steps that were searched afresh in both codes had the same sort of outcome, though in one a search found only a part of the path. Their r²SCAN+rVV10 barriers and other energies differed by a mean 0.018 eV (under 2%), and by at most 0.05 eV but for two reaction energies (0.13 and 0.28 eV), whose searches probably found different products. The other 2 weren't compared. RPBE has no dispersion term, so can put a state that dispersion binds, as it does a large adsorbed molecule, far too high. The methods' agreement is therefore also counted without it. A value “on a cluster” is a hybrid's on the slab, corrected to the named method on a cluster that is cut from it, and so isn't independent of that hybrid's."], "members": [{"member": "Ge(100)-(2×1), with one H on each dimer atom; site 1; (*Ge)GeF₃", "note": "Earlier steps left its group in a pit, and the value includes the relief of any strain there.", "r²SCAN+rVV10": 1.23, "HSE06-D3(BJ)": 1.23, "rev-vdW-DF2": 0.87, "RPBE": 0.7, "ωB97M-V on a cluster": 1.05}, {"member": "Ge(110), with one H on each top Ge atom; site 1; (*Ge)GeF₃", "note": "Earlier steps left its group in a pit, and the value includes the relief of any strain there.", "r²SCAN+rVV10": 0.75, "HSE06-D3(BJ)": 0.82, "rev-vdW-DF2": 0.45, "RPBE": 0.41, "ωB97M-V on a cluster": 0.71}, {"member": "Ge(111), with one H on each top Ge atom; site 1; (*Ge)GeF₃", "note": "Earlier steps left its group in a pit, and the value includes the relief of any strain there.", "r²SCAN+rVV10": 1.12, "HSE06-D3(BJ)": 1.2, "rev-vdW-DF2": 0.73, "RPBE": 0.72, "ωB97M-V on a cluster": 1.13}, {"member": "Si(110), with one H on each top Si atom; site 1; (*Si)SiF₃", "note": "Its own record lists a doubt. Earlier steps left its group in a pit, and the value includes the relief of any strain there.", "r²SCAN+rVV10": 1.85, "CCSD(T) on a cluster": 1.97, "HSE06-D3(BJ)": 1.88, "rev-vdW-DF2": 1.52, "RPBE": 1.51, "ωB97M-V on a cluster": 1.71}], "agreement": {"margin": 0.03, "all methods but RPBE and ωB97M-V on a cluster and CCSD(T) on a cluster": {"on_each_member's_sign": {"agree": 4, "disagree": 0}, "on_each_pair's_order": {"agree": 5, "disagree": 0, "too_close_to_tell": 1}}, "all methods": {"on_each_member's_sign": {"agree": 4, "disagree": 0}, "on_each_pair's_order": {"agree": 5, "disagree": 1}}, "HSE06-D3(BJ) against r²SCAN+rVV10": {"on_each_member's_sign": {"agree": 4, "disagree": 0}, "on_each_pair's_order": {"agree": 5, "disagree": 0, "too_close_to_tell": 1}, "mean_difference": 0.045, "mean_absolute_difference_as_percent_of_the_mean_size": 3.6, "mean_absolute_difference_in_changes_between_members_as_percent_of_their_mean_size": 8.2}, "rev-vdW-DF2 against r²SCAN+rVV10": {"on_each_member's_sign": {"agree": 4, "disagree": 0}, "on_each_pair's_order": {"agree": 6, "disagree": 0}, "mean_difference": -0.345, "mean_absolute_difference_as_percent_of_the_mean_size": 27.9, "mean_absolute_difference_in_changes_between_members_as_percent_of_their_mean_size": 8.8}, "RPBE against r²SCAN+rVV10": {"on_each_member's_sign": {"agree": 4, "disagree": 0}, "on_each_pair's_order": {"agree": 5, "disagree": 0, "too_close_to_tell": 1}, "mean_difference": -0.403, "mean_absolute_difference_as_percent_of_the_mean_size": 32.5, "mean_absolute_difference_in_changes_between_members_as_percent_of_their_mean_size": 18.5}, "ωB97M-V on a cluster against r²SCAN+rVV10": {"on_each_member's_sign": {"agree": 4, "disagree": 0}, "on_each_pair's_order": {"agree": 5, "disagree": 1}, "mean_difference": -0.0875, "mean_absolute_difference_as_percent_of_the_mean_size": 7.5, "mean_absolute_difference_in_changes_between_members_as_percent_of_their_mean_size": 19.6}}}, {"quantity": "the reaction energy, in eV", "methods_and_checks": ["Plane-wave PAW DFT on slabs in VASP 6.6.1, with no zero-point terms. A learned potential proposed the structures, r²SCAN+rVV10 converged them, and any other method is a single point on those. Against seven measured activation energies of eliminations from silanes, halodisilanes and germanes in the gas, r²SCAN+rVV10 with zero-point terms was off by 0.18 eV on average (8%), and missed our mark on the changes between like reactions (0.28 eV off, or about 100% of their mean size). On those molecules ωB97M-V (7%) and CCSD(T) (5%) met our marks. Taking SiF₂, SiCl₂, GeCl₂ or GeBr₂ out of a whole dimer on a perfect (100) terrace needed about twice the energy that their measured desorption temperatures imply (2.1 eV or 93% more, for an assumed prefactor of 10¹⁴ per second), which missed our mark, so a real face probably loses them by another route. These checks, and any counts of repeated searches, are from calculations in our DFT code, another code. The quickest 26 of 28 steps that were searched afresh in both codes had the same sort of outcome, though in one a search found only a part of the path. Their r²SCAN+rVV10 barriers and other energies differed by a mean 0.018 eV (under 2%), and by at most 0.05 eV but for two reaction energies (0.13 and 0.28 eV), whose searches probably found different products. The other 2 weren't compared. RPBE has no dispersion term, so can put a state that dispersion binds, as it does a large adsorbed molecule, far too high. The methods' agreement is therefore also counted without it. A value “on a cluster” is a hybrid's on the slab, corrected to the named method on a cluster that is cut from it, and so isn't independent of that hybrid's."], "members": [{"member": "Ge(100)-(2×1), with one H on each dimer atom; site 1; (*Ge)GeF₃", "note": "Earlier steps left its group in a pit, and the value includes the relief of any strain there.", "r²SCAN+rVV10": 1.23, "HSE06-D3(BJ)": 1.23, "rev-vdW-DF2": 0.87, "RPBE": 0.17, "ωB97M-V on a cluster": 1.0}, {"member": "Ge(110), with one H on each top Ge atom; site 1; (*Ge)GeF₃", "note": "Earlier steps left its group in a pit, and the value includes the relief of any strain there.", "r²SCAN+rVV10": 0.39, "HSE06-D3(BJ)": 0.36, "rev-vdW-DF2": -0.04, "RPBE": -1.03, "ωB97M-V on a cluster": 0.11}, {"member": "Ge(111), with one H on each top Ge atom; site 1; (*Ge)GeF₃", "note": "Earlier steps left its group in a pit, and the value includes the relief of any strain there.", "r²SCAN+rVV10": 1.07, "HSE06-D3(BJ)": 1.08, "rev-vdW-DF2": 0.73, "RPBE": 0.13, "ωB97M-V on a cluster": 0.83}, {"member": "Si(110), with one H on each top Si atom; site 1; (*Si)SiF₃", "note": "Its own record lists a doubt. Earlier steps left its group in a pit, and the value includes the relief of any strain there.", "r²SCAN+rVV10": 1.09, "CCSD(T) on a cluster": 0.95, "HSE06-D3(BJ)": 1.1, "rev-vdW-DF2": 0.68, "RPBE": -0.28, "ωB97M-V on a cluster": 0.76}], "agreement": {"margin": 0.03, "all methods but RPBE and ωB97M-V on a cluster and CCSD(T) on a cluster": {"on_each_member's_sign": {"agree": 3, "disagree": 1}, "on_each_pair's_order": {"agree": 5, "disagree": 0, "too_close_to_tell": 1}}, "all methods": {"on_each_member's_sign": {"agree": 2, "disagree": 2}, "on_each_pair's_order": {"agree": 5, "disagree": 0, "too_close_to_tell": 1}}, "HSE06-D3(BJ) against r²SCAN+rVV10": {"on_each_member's_sign": {"agree": 4, "disagree": 0}, "on_each_pair's_order": {"agree": 5, "disagree": 0, "too_close_to_tell": 1}, "mean_difference": -0.0025, "mean_absolute_difference_as_percent_of_the_mean_size": 1.3, "mean_absolute_difference_in_changes_between_members_as_percent_of_their_mean_size": 5.1}, "rev-vdW-DF2 against r²SCAN+rVV10": {"on_each_member's_sign": {"agree": 3, "disagree": 1}, "on_each_pair's_order": {"agree": 5, "disagree": 0, "too_close_to_tell": 1}, "mean_difference": -0.385, "mean_absolute_difference_as_percent_of_the_mean_size": 40.7, "mean_absolute_difference_in_changes_between_members_as_percent_of_their_mean_size": 12.6}, "RPBE against r²SCAN+rVV10": {"on_each_member's_sign": {"agree": 2, "disagree": 2}, "on_each_pair's_order": {"agree": 5, "disagree": 0, "too_close_to_tell": 1}, "mean_difference": -1.2, "mean_absolute_difference_as_percent_of_the_mean_size": 126.7, "mean_absolute_difference_in_changes_between_members_as_percent_of_their_mean_size": 68.9}, "ωB97M-V on a cluster against r²SCAN+rVV10": {"on_each_member's_sign": {"agree": 4, "disagree": 0}, "on_each_pair's_order": {"agree": 5, "disagree": 0, "too_close_to_tell": 1}, "mean_difference": -0.27, "mean_absolute_difference_as_percent_of_the_mean_size": 28.6, "mean_absolute_difference_in_changes_between_members_as_percent_of_their_mean_size": 13.4}}}]}